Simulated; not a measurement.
{"formula": "Ti5TaC5", "space_group": "C2/m", "property": "orbital make-up of the electronic states", "method": {"name": "r²SCAN, with Löwdin's projections of the states", "program": "our DFT code", "known_error": "In our tests on 61 crystals, our DFT code and VASP agreed within 0.05 eV on a centre and 1 point on a share nine times in ten, but another choice of orbitals often changes a share by 10 to 60% of itself, and typically moves a centre by 0.1 eV, or by 0.3 for an early metal's d and 0.7 for a metal's p."}, "notes": ["Our DFT code projects the states on free atoms' orbitals, made orthogonal by Löwdin's method, and our own script averages over energy, so counts and shares are approximate.", "A shell's centre is the mean energy of the middle 80% of its filled states, over all its element's atoms, and its marks are the means around their 10% and 90% points. Its count includes its share of the bonds, so a formally empty shell has one too.", "Energies are from the Fermi level, and states are counted down to −17 eV. A shell may have gaps between its marks, so its centre is a mean and needn't be a level. Weight in a distant band can pull a mark far out, and the centre too.", "Densities of states are of both spins, and are converged to about 5%, except beside narrow peaks and in dips. Those at the Fermi level are averaged over about 0.1 eV, so beside a steep edge they take in its tail.", "The rest of the states lies in shells that aren't named, such as most elements' outer s, or in no orbital, as between the atoms. Most metals' empty p shells aren't projected on, so their neighbours' counts and shares take in part of that weight.", "These states are calculated without spin–orbit coupling, which would split Ta 5d."], "values": {"filled_shells": {"Ti 3d": {"electrons_per_atom": 2.8, "centre_eV": -2.93, "lower_mark_eV": null, "upper_mark_eV": -0.6}, "Ta 5d": {"electrons_per_atom": 3.7, "centre_eV": null, "lower_mark_eV": null, "upper_mark_eV": -1.9}, "C 2p": {"electrons_per_atom": 3.4, "centre_eV": -3.66, "lower_mark_eV": -5.5, "upper_mark_eV": -2.0}}, "states_at_the_fermi_level_per_eV_per_atom": 0.34, "mean_states_per_eV_per_atom_in_ranges_from_the_fermi_level": {"−1.5 to 0 eV": 0.31, "−0.3 to 0 eV": 0.29, "0 to 0.3 eV": 0.4, "0 to 1.5 eV": 0.44}, "shares_at_the_fermi_level_percent": {"Ti 3d": 79, "C 2p": 13, "Ta 5d": 5, "the rest": 3}, "states_at_the_fermi_level_per_eV_per_atom_of_its_element": {"Ti 3d": 0.58, "Ta 5d": 0.17, "C 2p": 0.099}}, "structure": {"cell": {"a": 9.733, "b": 4.349, "c": 6.159, "beta": 108.47}, "sites": [["Ti", "2a", 0, 0, 0], ["Ti", "4i", 0.3218, 0, 0.1693], ["Ti", "4i", 0.3289, 0, 0.6536], ["Ta", "2c", 0, 0, 0.5], ["C", "2d", 0, 0.5, 0.5], ["C", "4i", 0.1675, 0, 0.3305], ["C", "4i", 0.1679, 0, 0.8382]], "relaxed_in": "r²SCAN", "starting_structure": "a calculated one from the Alexandria database"}, "ground_state": {"method": "r²SCAN", "program": "our DFT code", "energy_above_hull_meV_per_atom": 26, "magnetic_order": "none"}, "notes_on_the_results": {"notes": ["Part of Ta 5d lies far down, among the s bands, which pull its lower mark down to −10.8 eV, and can pull its centre too, which comes out at −4.66 eV, so neither is given as a value.", "Part of Ti 3d lies far down, among the s bands, which pull its lower mark down to −7.7 eV, so that isn't given as a value.", "Within 1.5 eV of the Fermi level the density of states, per eV and atom and averaged over about 0.1 eV, is highest (0.52) at +0.70 eV. Within 1.5 eV of the Fermi level it is lowest (0.19) at −0.80 eV."]}, "run_times": {"this_property": ["Our DFT code, r²SCAN single point with density of states (11 atoms, 486 k-points, 3,179-point k-mesh for the density of states): 29 s on 16 vCPUs (AMD EPYC)."]}}